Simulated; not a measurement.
{"formula": "SrAu2Sn2", "space_group": "I4/mmm", "property": "plasma frequency and Fermi velocity", "method": {"name": "r²SCAN", "program": "The DFT code and BoltzTraP2 26.3.1", "known_error": "In our tests on 28 metals, its plasma frequencies missed the measured ones by 13% in the median and were mostly too high, most of all in the magnets Fe and FeSn, at 1.7 and 2.6 times the measured."}, "notes": ["BoltzTraP2 interpolated the bands from 387 irreducible k-points. The sums over the Fermi surface are at 300 K, without spin–orbit coupling. The plasma frequency is Drude's, unscreened. All electrons are taken to have one mean free path λ, which isn't calculated. Correlations that make electrons heavier are left out."], "caution": "The crystal's structure or ground state is in some doubt; see the notes after the results.", "values": {"plasma_frequency_eV": 6.03, "rms_fermi_velocity_1e5_m_per_s": 9.46, "resistivity_times_mean_free_path_1e-16_ohm_m2": 13.2, "lowest_plasma_frequency_eV": 4.6, "highest_plasma_frequency_eV": 6.63, "resistivity_times_mean_free_path_along_best_axis_1e-16_ohm_m2": 11.1, "resistivity_times_mean_free_path_along_worst_axis_1e-16_ohm_m2": 21.4}, "structure": {"cell": {"a": 4.613, "c": 11.92}, "sites": [["Sr", "2a", 0, 0, 0], ["Au", "4e", 0, 0, 0.3859], ["Sn", "4d", 0, 0.5, 0.25]], "relaxed_in": "r²SCAN", "starting_structure": "a calculated one from the Alexandria database"}, "ground_state": {"method": "r²SCAN", "program": "dft", "energy_above_hull_meV_per_atom": 48, "magnetic_order": "none"}, "notes_on_the_results": {"notes": ["The plasma frequency is 6.63 eV in the ab plane and 4.60 along c, with a root mean square of 6.03. On their own k-mesh, these sums have 0.39 states per eV and atom at the Fermi level.", "The resistivity times λ is 11.1 × 10⁻¹⁶ Ω m² in the ab plane and 21.4 along c, with a harmonic mean of 13.2.", "The remaining notes are on the crystal's structure and ground state.", "The crystal lies 48 meV per atom above another structure of this formula, one from the Materials Project in space group P4/nmm."]}, "run_times": {"this_property": ["r²SCAN single point with band energies, 4 runs (5 atoms, 400 k-points): from 5 s (bands at 65 k-points) to 23 s (bands at 320 k-points) on 4 vCPUs, summing to 45 s.", "r²SCAN single point with band energies (5 atoms, 400 k-points, bands at 387 k-points): 7 s on 16 vCPUs (Intel Xeon).", "BoltzTraP2, band interpolation and Boltzmann transport, 3 runs (5 atoms, 3 bands): from 8 s (65 irreducible k-points) to 8 s (387 irreducible k-points) on 4 vCPUs (AMD EPYC), summing to 24 s.", "Together these used 6.5 vCPU-minutes."]}}